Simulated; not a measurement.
{"formula": "Yb3AuO6", "space_group": "P-1", "property": "orbital make-up of the electronic states", "method": {"name": "r²SCAN, with Löwdin's projections of the states", "program": "our DFT code", "known_error": "In our tests on 61 crystals, our DFT code and VASP agreed within 0.05 eV on a centre and 1 point on a share nine times in ten, but another choice of orbitals often changes a share by 10 to 60% of itself, and typically moves a centre by 0.1 eV, or by 0.3 for an early metal's d and 0.7 for a metal's p."}, "notes": ["Our DFT code projects the states on free atoms' orbitals, made orthogonal by Löwdin's method, and our own script averages over energy, so counts and shares are approximate.", "A shell's centre is the mean energy of the middle 80% of its filled states, over all its element's atoms, and its marks are the means around their 10% and 90% points. Its count includes its share of the bonds, so a formally empty shell has one too.", "What a shell has below the lowest energy that is counted, as in the 2s bands of N, O and F, is left out, so its count can be short.", "Energies are from the valence-band top, and states are counted down to −12 eV. A shell may have gaps between its marks, so its centre is a mean and needn't be a level. Weight in a distant band can pull a mark far out, and the centre too.", "The shares of the highest filled and the lowest empty state are means over any states that are degenerate with them. Those within 0.3 eV can differ, since a flatter band nearby can outweigh that state.", "The rest of the states lies in shells that aren't named, such as most elements' outer s, or in no orbital, as between the atoms. Most metals' empty p shells aren't projected on, so their neighbours' counts and shares take in part of that weight.", "The d shell of Yb is wide enough to take in part of the neighbours' states, so its weight in the filled states can be too high.", "These states are calculated without spin–orbit coupling, which would split Au 5d and Yb 4f.", "The remaining notes are on the crystal's structure and ground state.", "r²SCAN binds trivalent Yb too weakly, by about 0.6 eV for each Yb atom beyond its usual error, and divalent YbCl₂ by 0.4, in our tests against measurement. It also puts Yb's filled 4f levels too high, which narrows the gap of a compound of divalent Yb or closes it.", "Beside the open 4f shell of trivalent Ce, Eu or Yb, the gap in r²SCAN usually opens at the 4f levels, and was 4 to 8 times too narrow in our tests on five oxides.", "With spin–orbit coupling a gap in r²SCAN is usually too narrow, so it needn't be nearer the real one than the gap without.", "r²SCAN can choose the wrong magnetic order, or give one to a crystal that really has none."], "caution": "The crystal's structure or ground state is in some doubt; see the notes after the results.", "structure": {"cell": {"a": 3.513, "b": 5.464, "c": 6.934, "alpha": 89.83, "beta": 77.19, "gamma": 88.88}, "sites": [["Yb", "1a", 0, 0, 0], ["Yb", "2i", 0.3868, 0.5305, 0.264], ["Au", "1b", 0, 0, 0.5], ["O", "2i", 0.1268, 0.2025, 0.7154], ["O", "2i", 0.1686, 0.6824, 0.6056], ["O", "2i", 0.4781, 0.2558, 0.03]], "relaxed_in": "r²SCAN", "starting_structure": "a guess, made by putting other elements into another crystal's structure, and relaxing or resizing it with learned potentials"}, "values": {"filled_shells": {"Yb 5d": {"electrons_per_atom": 1.2, "centre_eV": -3.31, "lower_mark_eV": -5.6, "upper_mark_eV": -1.5}, "Yb 4f": {"electrons_per_atom": 13.1, "centre_eV": -1.57, "lower_mark_eV": -2.7, "upper_mark_eV": -0.6}, "Au 5d": {"electrons_per_atom": 8.8, "centre_eV": -4.37, "lower_mark_eV": -6.5, "upper_mark_eV": -1.4}, "O 2p": {"electrons_per_atom": 4.9, "centre_eV": -2.74, "lower_mark_eV": -5.4, "upper_mark_eV": -0.9}}, "shares_within_0.3_eV_of_the_valence_band_top_percent": {"Yb 4f": 72, "O 2p": 24, "Au 5d": 2, "Yb 5d": 1, "the rest": 1}, "shares_within_0.3_eV_of_the_conduction_band_bottom_percent": {"Yb 4f": 90, "O 2p": 8, "Yb 5d": 1, "Au 5d": 1, "the rest": 1}, "shares_of_the_highest_filled_state_percent": {"Yb 4f": 60, "O 2p": 34, "Au 5d": 3, "Yb 5d": 1, "the rest": 2}, "shares_of_the_lowest_empty_state_percent": {"Yb 4f": 93, "O 2p": 5, "Yb 5d": 1}}, "ground_state": {"method": "r²SCAN", "program": "our DFT code", "energy_above_hull_meV_per_atom": 0, "magnetic_order": "antiferromagnetic", "kind_of_order_is_decided_in_this_method": false}, "notes_on_the_results": {"notes": ["The remaining notes are on the crystal's structure and ground state.", "The magnetic order is undecided, since the lowest states are too close to rank with confidence.", "The gap depends on the order: in r²SCAN and on the same k-points, another state, with a net moment of 3.0 μB per formula unit, has a gap that is 0.10 eV narrower."]}, "run_times": {"this_property": ["Our DFT code, r²SCAN single point with density of states (20 atoms, 135 k-points, 640-point k-mesh for the density of states, spin-polarised): 3.4 min on 16 vCPUs (Intel Xeon)."]}}